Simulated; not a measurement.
{"formula": "SmOCl", "space_group": "P4/nmm", "property": "electronic permittivity and Born charges", "method": {"name": "HSE06 perturbation theory, with the ions held, on the structure from r²SCAN", "program": "our DFT code", "known_error": "In our tests of HSE06 on 19 crystals without moments, the electronic permittivity was typically 2% from the measured one, and at worst 35% too low, but no tested crystal had 4f in the core."}, "notes": ["The indices and the reflectance, at normal incidence, hold well below the gap and above the vibrations, and the polarisability is by Clausius and Mossotti's relation. A single permittivity is a mean over directions, and the single index and the reflectance follow from the mean electronic permittivity. The principal indices are listed lowest first, and the birefringence is their spread.", "Tensors have x along a and y in the plane of a and b, and a Born tensor is that of the atom at its site's listed position, with a row for each direction of the field.", "The structure's stability wasn't tested in HSE06.", "The remaining notes are on the crystal's structure and ground state.", "Sm is calculated as trivalent, with its 4f electrons held in the core, so their moment and levels are left out. Its PAW file is pslibrary's, regenerated with an added f projector that was set by agreement with VASP.", "Sm's empty 4f level may really lie below the conduction band, and narrow the gap.", "The gap in r²SCAN is usually too narrow, unless a real 4f level lies inside it."], "caution": "The crystal's structure or ground state is in some doubt; see the notes after the results.", "values": {"electronic_permittivity": 3.92, "refractive_index": 1.98, "principal_refractive_indices": [1.942, 1.999, 1.999], "birefringence": 0.057, "reflectance_below_the_gap": 0.108, "electronic_polarisability_Å3_per_formula_unit": 6.31, "electronic_permittivity_tensor": [[4.0, 0, 0], [0, 4.0, 0], [0, 0, 3.77]], "born_charges_e": [{"site": "Sm", "mean": 3.95, "tensor": [[4.17, 0, 0], [0, 4.17, 0], [0, 0, 3.53]]}, {"site": "O", "mean": -2.58, "tensor": [[-2.82, 0, 0], [0, -2.82, 0], [0, 0, -2.1]]}, {"site": "Cl", "mean": -1.38, "tensor": [[-1.35, 0, 0], [0, -1.35, 0], [0, 0, -1.43]]}]}, "structure": {"origin_choice": 2, "cell": {"a": 3.985, "c": 6.743}, "sites": [["Sm", "2c", 0.25, 0.25, 0.1719], ["O", "2a", 0.75, 0.25, 0], ["Cl", "2c", 0.25, 0.25, 0.6285]], "relaxed_in": "r²SCAN", "starting_structure": "a measured one from the Crystallography Open Database"}, "ground_state": {"method": "r²SCAN", "program": "our DFT code", "energy_above_hull_meV_per_atom": 0, "magnetic_order_without_4f_moments": "none"}, "notes_on_the_results": {"notes": ["The remaining notes are on the crystal's structure and ground state.", "Only estimates put some other structures of this formula higher, so one may still be lower. They rest partly on a stored DFT result in VASP's r²SCAN, shifted by a fit to the scale of our DFT code's r²SCAN, and partly on a structure that a learned potential relaxed, and DFT didn't."]}, "run_times": {"this_property": ["Our DFT code, HSE06 single point (6 atoms, 36 k-points): 8 s on 16 vCPUs (AMD EPYC).", "Our DFT code, HSE06 DFPT permittivity and Born charges with their ground state (6 atoms, 36 k-points, 144-point k-mesh for the field's response in a reduced basis, 600-point k-mesh for the sum of the electric susceptibility, 18-point k-mesh for the exact exchange in that response): 3.1 min on 16 vCPUs (AMD EPYC).", "Together these used 52 vCPU-minutes."]}}